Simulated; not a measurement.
{"formula": "NaLiB2N2H10", "space_group": "P-1", "property": "point defect", "of": {"defect": "Li vacancy"}, "method": {"name": "r²SCAN supercell at one k-point, searched from several starting structures in PBEsol, corrected for its size, and set against HSE06's band edges", "program": "VASP 6.6.1, with our DFT code for the band edges and the permittivity, and pydefect 0.10.1 for the correction"}, "notes": ["Charges from +3 to −1 were calculated, in a supercell of 128 atoms whose images lie 10.0 Å apart. There, at one mean-value k-point, away from Γ, VASP relaxed 13 defect structures with PBEsol, and then, with r²SCAN, the best at each charge that the defect held. A relaxation stops, often at its first step in the second functional, once it is predicted to gain under 4 meV more in the first or 8 meV in the second, and that gain is counted. One that runs out of steps may have up to 50 meV left. The size correction (after Kumagai and Oba) uses a static permittivity of 3.9 to 5.5 by axis.", "Only the nearest neighbours are listed, so longer bonds may be left out.", "The remaining notes are on the crystal's structure and ground state.", "The gap in r²SCAN is typically 20 to 30% too narrow, by our tests."], "caution": "Some of these results are doubtful; see the notes after them.", "structure": {"cell": {"a": 5.056, "b": 7.147, "c": 8.777, "alpha": 102.55, "beta": 101.36, "gamma": 109.6}, "sites": [["Na", "2i", 0.1476, 0.268, 0.4813], ["Li", "2i", 0.4907, 0.061, 0.8697], ["B", "2i", -0.0366, 0.8717, 0.2478], ["B", "2i", 0.3551, 0.6894, 0.6967], ["N", "2i", 0.1078, 0.7573, 0.1429], ["N", "2i", 0.4883, 0.2214, 0.1163], ["H", "2i", 0.0452, 0.9756, 0.7941], ["H", "2i", -0.0232, 0.6825, 0.0262], ["H", "2i", 0.0974, 0.5725, 0.6704], ["H", "2i", 0.1159, 0.9365, 0.3904], ["H", "2i", 0.1325, 0.6419, 0.1868], ["H", "2i", 0.2677, 0.1704, 0.0979], ["H", "2i", 0.2911, 0.2366, 0.7577], ["H", "2i", 0.3625, 0.8316, 0.6373], ["H", "2i", 0.4738, 0.5898, 0.6231], ["H", "2i", 0.5394, 0.341, 0.0678]], "relaxed_in": "r²SCAN", "starting_structure": "a calculated one from the Open Quantum Materials Database"}, "values": {"stable_charges": null, "transition_levels": null, "formation_energy_with_fermi_level_at_valence_band_top_eV": null, "formation_energy_with_fermi_level_in_mid_gap_eV": null}, "ground_state": {"method": "r²SCAN", "program": "our DFT code", "energy_above_hull_meV_per_atom": 34, "magnetic_order": "none"}, "notes_on_the_results": {"notes": ["The band edges are HSE06's, by our DFT code, 5.6 eV apart. Aligned by the mean electrostatic potential, HSE06's valence-band top lies 0.64 eV below r²SCAN's, and its conduction-band bottom 0.32 eV above r²SCAN's, whose gap is 4.59 eV with the supercell's settings. Unless it is said below, a deep level stays put while those edges move, so its depth changes by that edge's shift.", "The defect's levels aren't settled, since at a charge of +3 and +1 the whole cell rearranged.", "The study goes on without counting those runs of the defect, so none of the numbers below is settled. That leaves no calculated state at a charge of +3, though one there may be stable. It may lie far lower, so any formation energy below may be far too high, and any charge beyond those that were calculated is a guess. As the Fermi level rises through the gap, the defect's charge goes from +2 to +1, then −1. (+2/+1) lies 0.31 eV above the valence-band top and 5.25 eV below the conduction-band bottom. (+1/−1) lies 2.24 eV above the valence-band top and 3.32 eV below the conduction-band bottom. It takes more than one electron at once (negative U), and there the charge 0 lies 0.58 eV higher.", "At a charge of +1, one H atom nearby moves 2.2 Å, and then has 1 H at 0.74 Å, while one other H atom moves 1.5 Å. At a charge of +2, with one unpaired electron and 66% of the atoms' spin on one N, one H atom nearby moves 2.3 Å, and then has 1 H at 0.74 Å, while one other H atom moves 1.4 Å towards the site. At a charge of −1, its 3 nearest N (at first 2.05 to 2.22 Å away) move by up to 0.8 Å outwards and 0.1 Å inwards, and its 5 nearest H (at first 2.05 to 2.39 Å away) move by up to 0.2 Å outwards and 0.5 Å inwards.", "Formation energy, not settled: 1.84 eV with the Fermi level in mid-gap (−0.16 eV at the valence-band top and −0.94 eV at the conduction-band bottom), with a chemical potential, counted from the element at 0 K, of −0.92 eV for Li, in equilibrium with solid BN from the Materials Project, solid NH₃ from the Materials Project, solid LiNH₂ from the Materials Project and solid Li(NH₃)BH₄ from the Materials Project. By these energies the crystal can't form from H₂ and N₂ at 1000 K and 1 bar (−0.71 eV for H and −1.03 eV for N), so, of the growths that its competing phases allow, the one that needs the least of those gases is taken, whether or not it is the best. Where the energy is below zero, the defect would form until it had moved the Fermi level. These energies put the crystal 34 meV per atom above its competing phases of other formulas, so it is taken as level with them, which narrows the chemical potentials' range or fixes them.", "At a charge of +2 the defect can capture an electron from the conduction-band bottom, which frees 5.25 eV. Its luminescence isn't settled, since its levels aren't, so these numbers are only for information. The atoms then move, by 3.1 amu^½ Å in mass-weighted distance, and give 0.99 eV to phonons, so the emission peaks at 4.27 eV. Of that relaxation, 0.37 eV is the correction for the cell's size, mostly for the ions' polarisation beyond it. The motion and its forces are only those within the cell. By the forces that set off that motion, the phonons' mean energy is 112 meV, and so the Huang–Rhys factor is 8.8. That makes the band 0.78 eV wide at half its height in the cold, and 0.79 eV at 300 K. The two states' parabolas cross 4.6 eV up, which is the classical barrier to capture without light. Any error in HSE06's gap passes into these energies.", "At a charge of +3 and +1 at least one starting structure didn't settle, or rearranged the whole cell, and is left out.", "These further numbers aren't settled. States at a charge of +3 and +1 aren't counted, since the whole cell rearranged. If they are counted, then by r²SCAN's own states, at +3, +2, +1, 0 and −1, (+3/+1) lies 1.03 eV above the valence-band top, and (+1/−1) lies 2.63 eV below the conduction-band bottom. The formation energy in mid-gap is then 1.55 eV, under the conditions of growth that favour the defect most.", "The remaining notes are on the crystal's structure and ground state.", "Learned potentials relaxed some other structures of this formula and put them higher, and DFT didn't calculate them, so one may still be lower."], "on_the_method": {"known_error": "This sort of defect wasn't checked systematically, but donors' levels deeper than 0.1 eV were 0.4 eV from measured ones on average, and anion vacancies' 0.6 eV; formation energies were 0.5 eV off for Schottky and Frenkel pairs, nearly all in halides, and a like calculation of neutral oxygen vacancies was 0.8 eV off."}}, "run_times": {"this_property": ["Our DFT code, r²SCAN single point (32 atoms, 48 k-points): 3 s on 16 vCPUs (AMD EPYC).", "Our DFT code, HSE06 single point with band energies (32 atoms, 24 k-points, bands at 1 k-point): 50 s on 16 vCPUs (Intel Xeon).", "Our DFT code, r²SCAN single point with band energies (32 atoms, 72 k-points, bands at 4 k-points): 7 s on 16 vCPUs (Intel Xeon).", "Our DFT code, r²SCAN DFPT Γ-point phonons, permittivity and Born charges with their ground state (32 atoms, 48 k-points, further k-points of its own for the field's response): 49 s on 16 vCPUs (AMD EPYC).", "pydefect, finite-size charge corrections, 20 runs: 2 to 4 s each on 4 vCPUs, summing to 47 s.", "Its runs, timed or not, include those on the perfect crystal, and any on an element, but not those behind its hull of competing phases."]}}